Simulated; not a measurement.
{"formula": "Sc6Cu2Ag", "space_group": "Immm", "property": "orbital make-up of the electronic states", "method": {"name": "r²SCAN, with Löwdin's projections of the states", "program": "our DFT code", "known_error": "In our tests on 61 crystals, our DFT code and VASP agreed within 0.05 eV on a centre and 1 point on a share nine times in ten, but another choice of orbitals often changes a share by 10 to 60% of itself, and typically moves a centre by 0.1 eV, or by 0.3 for an early metal's d and 0.7 for a metal's p."}, "notes": ["Our DFT code projects the states on free atoms' orbitals, made orthogonal by Löwdin's method, and our own script averages over energy, so counts and shares are approximate.", "A shell's centre is the mean energy of the middle 80% of its filled states, over all its element's atoms, and its marks are the means around their 10% and 90% points. Its count includes its share of the bonds, so a formally empty shell has one too.", "Energies are from the Fermi level, and states are counted down to −12 eV, or −17 for Sc 3d. A shell may have gaps between its marks, so its centre is a mean and needn't be a level. Weight in a distant band can pull a mark far out, and the centre too.", "Densities of states are of both spins, and are converged to about 5%, except beside narrow peaks and in dips. Those at the Fermi level are averaged over about 0.1 eV, so beside a steep edge they take in its tail.", "The rest of the states lies in shells that aren't named, such as most elements' outer s, or in no orbital, as between the atoms. Most metals' empty p shells aren't projected on, so their neighbours' counts and shares take in part of that weight.", "The d shell of Sc is wide enough to take in part of the neighbours' states, so its weight in the filled states and at the Fermi level can be too high."], "caution": "The crystal's structure or ground state is in some doubt; see the notes after the results.", "structure": {"cell": {"a": 8.872, "b": 9.025, "c": 9.203}, "sites": [["Sc", "8l", 0, 0.2148, 0.1761], ["Sc", "8m", 0.2959, 0, 0.24], ["Sc", "8n", 0.3157, 0.2789, 0], ["Cu", "4e", 0.1388, 0, 0], ["Cu", "4i", 0, 0, 0.3716], ["Ag", "2b", 0, 0.5, 0.5], ["Ag", "2d", 0.5, 0, 0.5]], "relaxed_in": "r²SCAN", "starting_structure": "a calculated one from the Alexandria database"}, "values": {"filled_shells": {"Sc 3d": {"electrons_per_atom": 1.9, "centre_eV": -1.18, "lower_mark_eV": -3.8, "upper_mark_eV": -0.2}, "Cu 3d": {"electrons_per_atom": 9.7, "centre_eV": -3.6, "lower_mark_eV": -4.1, "upper_mark_eV": -3.0}, "Ag 4d": {"electrons_per_atom": 9.7, "centre_eV": -5.21, "lower_mark_eV": -5.5, "upper_mark_eV": -4.8}}, "states_at_the_fermi_level_per_eV_per_atom": 1.0, "mean_states_per_eV_per_atom_in_ranges_from_the_fermi_level": {"−1.5 to 0 eV": 0.81, "−0.3 to 0 eV": 1.17, "0 to 0.3 eV": 0.82, "0 to 1.5 eV": 1.29}, "shares_at_the_fermi_level_percent": {"Sc 3d": 72, "Cu 3d": 2, "Ag 4d": 1, "the rest": 25}, "states_at_the_fermi_level_per_eV_per_atom_of_its_element": {"Sc 3d": 1.09, "Cu 3d": 0.08, "Ag 4d": 0.091}}, "ground_state": {"method": "r²SCAN", "program": "our DFT code", "energy_above_hull_meV_per_atom": 42, "magnetic_order": "ferromagnetic", "kind_of_order_is_decided_in_this_method": false}, "notes_on_the_results": {"notes": ["Within 1.5 eV of the Fermi level the density of states, per eV and atom and averaged over about 0.1 eV, is highest (1.75) at +0.75 eV. Within 1.5 eV of the Fermi level it is lowest (0.39) at the lower end of that range.", "The remaining notes are on the crystal's structure and ground state.", "The magnetic order is undecided, since the lowest states are too close to rank with confidence. DFT often gives a metal weak moments that the real one lacks, so this one's may not be real."]}, "run_times": {"this_property": ["Our DFT code, r²SCAN single point with density of states (18 atoms, 6×6×6 k-mesh, 11×11×11 k-mesh for the density of states, spin-polarised): 5.3 min on 16 vCPUs (Intel Xeon)."]}}